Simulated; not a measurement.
{"formula": "Cu2CoSnS4", "space_group": "I-42m", "property": "a first look at the phonon spectrum and its stability", "method": {"name": "harmonic phonons in a learned potential, starting from the crystal as relaxed in r²SCAN", "program": "the learned potential PET-OMat", "settings": {"potential": "PET-OMat"}, "run_in": "PET-OMat", "by_quantity": ["standard entropy: PET-OMat, harmonic, on a structure that the potential relaxed and DFT didn't, at 298 K", "heat capacity: PET-OMat, harmonic, at constant volume, on a structure that the potential relaxed and DFT didn't, at 298 K", "highest phonon at Γ without LO–TO splitting: PET-OMat, harmonic, on a structure that the potential relaxed and DFT didn't"], "in_general": "The potential, and not DFT, relaxes the crystal. Force constants come from moving each atom in a supercell. A potential has no electric fields or spins, so the LO–TO splitting is missing. In PET-MAD, 14 of 217 non-magnetic crystals known at room temperature have imaginary modes, and nine in ten of the stable ones' entropies lie within 8% of measured ones (CRC Handbook; Robie and Hemingway, 1995). The potential gives the forces, and no DFT is run. Our own scripts relax the crystal, and find the force constants and frequencies at the calculated wavevectors. phonopy interpolates, and the scripts sum over its modes."}, "notes": ["Dispersion: every mode's frequency in cm⁻¹ along three lines from Γ, in the reciprocal axes of the conventional cell, up to the wave that doubles the primitive cell. A point with * is interpolated."], "structure": {"cell": {"a": 5.382, "c": 10.712}, "sites": [["Cu", "4d", 0, 0.5, 0.25], ["Co", "2a", 0, 0, 0], ["Sn", "2b", 0, 0, 0.5], ["S", "8i", 0.2369, 0.2369, 0.1315]], "relaxed_in": "r²SCAN", "starting_structure": "a measured one from the Crystallography Open Database"}, "values": {"has_no_imaginary_phonon_by_a_learned_potential": true, "lowest_optical_phonon_at_Γ_(negative_if_imaginary)_by_a_learned_potential_in_cm⁻¹": 84, "highest_phonon_at_Γ_without_the_LO_shift_by_a_learned_potential_in_cm⁻¹": 318, "lowest_phonon_among_the_waves_that_double_the_cell_(negative_if_imaginary)_by_a_learned_potential_in_cm⁻¹": 60, "most_imaginary_phonon_(negative_or_0_if_there_is_none)_by_a_learned_potential_in_cm⁻¹": 0, "top_of_the_phonon_spectrum_by_a_learned_potential_in_cm⁻¹": 334, "mean_phonon_frequency_by_a_learned_potential_in_cm⁻¹": 195, "ratio_of_the_lowest_phonon_gap's_upper_edge_to_its_lower_(1_if_there_is_no_gap)_by_a_learned_potential": 1.35, "zero-point_energy_by_a_learned_potential_in_meV_per_atom": 36.3, "vibrational_entropy_at_298_K_by_a_learned_potential_in_J/(K·mol_of_atoms)": 31.6, "harmonic_heat_capacity_at_298_K_by_a_learned_potential_in_J/(K·mol_of_atoms)": 22.8}, "notes_on_the_results": {"notes": ["Harmonic phonons in the learned potential PET-OMat, which learned PBE, from moving each atom in a supercell at least 15 Å across. The potential itself relaxed the crystal, to 19.77 Å³ per atom, and every value here is for that structure, which DFT didn't relax. The potential has no electric fields, so a polar insulator's LO–TO splitting is missing, and the top of its spectrum may be too low. PET-OMat takes no spins as input, and learned mostly from parallel ones.", "Stability: no mode is imaginary at the wavevectors that were calculated, and the interpolation finds none between them, though it can miss a weak instability to a uniform strain.", "At Γ the optical modes are at 84 (×2), 87, 102, 108 (×2), 166, 169 (×2), 245 (×2), 265, 267, 288, 294, 295 (×2), 308, 309 (×2) and 318 cm⁻¹. The whole spectrum's top is 334 cm⁻¹.", "On the zone's boundary, where a wave doubles the cell, the lowest mode at each point is 60 cm⁻¹ at q = (1/2, 1/2, 0), 63 cm⁻¹ at q = (1/2, 0, 1/2) and 68 cm⁻¹ at q = (0, 0, 1). The softest has 56% of its kinetic energy on Sn, 23% on S and 21% on Co, and moves the atoms mostly perpendicular to c. Sn moves furthest. Here q is in the reciprocal axes of the conventional cell.", "Branches, with each element's share of their kinetic energy: 12 from 0 to 178 cm⁻¹ (45% Cu, 21% Sn, 17% Co, 17% S); 12 from 240 to 334 cm⁻¹ (83% S). The gap between them is 62 cm⁻¹ wide, and the frequency of its upper edge is 1.35 times that of its lower edge.", "The mean frequency is 195 cm⁻¹. By element it is 120 for Cu, 182 for Co, 126 for Sn and 253 for S. At 298 K the root-mean-square displacement along one axis, averaged over all directions, is 0.120 Å for Cu, 0.097 Å for Co, 0.098 Å for Sn and 0.098 Å for S.", "The zero-point energy is 36.3 meV per atom, and the vibrational free energy, with it, is −14 meV per atom at 298 K, −141 at 600 K and −369 at 1000 K. At 298 K the entropy is 31.6 and the heat capacity at constant volume 22.8 J/(K·mol of atoms), which is 92% of 3R. These leave out anharmonicity, thermal expansion and any part of the electrons or spins.", "Along (ζ, 0, 0), ζ = 0: 0 (×3), 84 (×2), 87, 102, 108 (×2), 166, 169 (×2), 245 (×2), 265, 267, 288, 294, 295 (×2), 308, 309 (×2), 318; ζ = 1/4*: 41, 44, 70, 83, 85, 90, 94, 106, 109, 164, 165, 167, 248, 251, 257, 262, 282, 287, 295, 296, 306, 312, 319, 321; ζ = 1/2: 62, 72, 73, 74, 93, 99, 101, 102, 125, 155, 157, 165, 243, 253, 256, 269, 271, 286, 287, 296, 307, 314, 322, 328; ζ = 3/4*: 62, 71, 79, 79, 81, 92, 94, 98, 129, 144, 169, 173, 242, 246, 261 (×2), 283, 284, 290, 297, 306, 312, 319, 322; ζ = 1: 68 (×2), 73 (×2), 78, 87, 96 (×2), 122, 138, 178 (×2), 243 (×2), 256, 263, 290, 292 (×2), 299, 307, 307 (×2), 319.", "Along (ζ, ζ, 0), ζ = 0: as above; ζ = 1/8*: 21, 31, 55, 83, 85, 89, 97, 105, 110, 164, 167, 169, 245, 250, 262, 263, 283, 289, 296, 297, 306, 308, 317, 320; ζ = 1/4: 40, 59, 80, 80, 82, 95, 96, 99, 111, 158, 166, 167, 245, 255, 257, 264, 275, 284, 298, 299, 305, 306, 319, 328; ζ = 3/8*: 56, 66, 73, 76, 77, 78, 85, 106, 130, 158, 166, 167, 245, 248, 257, 269, 274, 284, 298, 299, 303, 305, 315, 333; ζ = 1/2: 60, 63, 64, 69, 69, 72, 96, 102, 138, 160, 165, 168, 243, 245, 259, 267, 278, 287, 297, 298, 302, 302, 313, 334.", "Along (0, 0, ζ), ζ = 0: as above; ζ = 1/4*: 23 (×2), 35, 84 (×2), 86, 101, 106 (×2), 164, 171 (×2), 245 (×2), 265, 267, 289, 290, 294 (×2), 309 (×2), 311, 318; ζ = 1/2: 43 (×2), 67, 82 (×2), 83, 100, 102 (×2), 159, 174 (×2), 244 (×2), 264, 264, 289, 289, 293 (×2), 308 (×2), 312, 318; ζ = 3/4*: 59 (×2), 78 (×2), 79, 85, 97 (×2), 109, 149, 177 (×2), 243 (×2), 259, 264, 290, 293 (×2), 295, 308 (×2), 309, 319; ζ = 1: 68 (×2), 73 (×2), 78, 87, 96 (×2), 122, 138, 178 (×2), 243 (×2), 256, 263, 290, 292 (×2), 299, 307, 307 (×2), 319."]}, "run_times": {"this_calculation": ["The learned potential PET-OMat, relaxation, and finite-displacement phonons in a supercell (256 atoms, 48 displacements): 37 s on 4 vCPUs (AMD EPYC).", "phonopy, phonon spectrum and thermal properties from given force constants (8 atoms): 2 s on 4 vCPUs (AMD EPYC).", "phonopy, phonon dispersion from given force constants (8 atoms): 2 s on 4 vCPUs (AMD EPYC).", "Together these used 2.7 vCPU-minutes."]}}